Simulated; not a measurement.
{"formula": "Ba3Sr4Ca2", "space_group": "C2/m", "property": "magnetic ground state among collinear orders", "method": {"name": "r²SCAN", "program": "dft", "known_error": "On metals with no moment on V to Ni or in an f shell in our tests, it told rightly whether a magnet has a net moment or is an antiferromagnet in 4 of 7, gave moments to 7 of 18 that have no magnetic order, and made weak magnets' moments several times too large. Its competing phases and elements may have used any of our builds. Put on one zero, their energies agreed within 0.13 meV per atom in nine of ten, but about one magnetic run in fifty ended in another state."}, "notes": ["The moments are spins alone, and a site's is that within a sphere whose radius is about 0.4 of its atom's shortest bond.", "A label such as Sr2 counts that element's sites, in the structure's order."], "caution": "Some of these results are doubtful; see the notes after them.", "values": {"magnetic_order": "antiferromagnetic", "kind_of_order_is_decided_in_this_method": false, "net_moment_μB_per_formula_unit": 0.0}, "structure": {"cell": {"a": 20.72, "b": 4.681, "c": 10.957, "beta": 106.52}, "sites": [["Ba", "2a", 0, 0, 0], ["Ba", "4i", 0.1164, 0, 0.6984], ["Sr", "4i", 0.2216, 0, 0.3341], ["Sr", "4i", 0.4372, 0, 0.6454], ["Ca", "4i", 0.3213, 0, 0.9752]], "relaxed_in": "r²SCAN", "starting_structure": "a calculated one from the Alexandria database"}, "ground_state": {"method": "r²SCAN", "program": "dft", "energy_above_hull_meV_per_atom": 16}, "notes_on_the_results": {"notes": ["By their coarse meshes of k-points, the list's energies can be several meV off.", "The magnetic order is undecided, since the runs disagree on how the lowest states rank. One of them has a net moment of 0.3 μB per formula unit, and the values are for another. Spins are opposed in all of the Sr2–Sr2 pairs at 4.65 Å and in none at 4.68 Å. The spins form (100) layers 2.5 to 7.4 Å apart, two up and two down. Only some starts reach its moments, and DFT often gives such a metal moments that the real one lacks, so this one's may not be real.", "This is the lowest state found from 13 collinear starts. The list's distances and energies, per magnetic atom, are from rougher runs with fewer k-points, on one structure close to the final one. With the two compared states relaxed and with the full k-points, this state lies 139 meV per magnetic atom below the state without moments. The atoms that count as magnetic here are half of the Sr.", "Parallel spins lie much closer to this order in the list than the final runs imply. So the final difference may be too large for a coupling of the spins."]}}